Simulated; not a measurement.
{"material": "amorphous Al₀.₇Sm₀.₃O₁.₅ on GaN", "family": "amorphous insulators on GaN and silicon carbide", "design": {"channel": "GaN", "host": "Al", "guest": "Sm", "share": 0.3, "nitrogen": 0}, "what": "one periodic stack of amorphous Al₀.₇Sm₀.₃O₁.₅ and GaN(0001), with two interfaces", "formula": "Al35Ga120Sm15H18N120O84", "method": "Quenched from the melt with the learned potential PET-MAD, and partly relaxed in r²SCAN (our DFT code) with the channel's inner planes held. The barriers use this stack's line-up, HSE06 edges for the channel, and dielectric-dependent PBE0 edges for the vibrating glass. The channel is two mirrored halves, whose backs are capped with hydrogen and face each other across a gap.", "check_against_measurements": {"summary": "Barriers for holes were compared with 18 photoemission values from three groups, mostly of simple oxides on GaN. A change of insulator within one group's values was 0.63 eV off, against 1.03 eV for predicting no change, but among the metal oxides alone it was hardly better than predicting no change. Barriers for electrons failed the same check (1.6 eV off, no better than no change), and oxynitrides, the interface's own dipole and the other properties are unchecked.", "properties": {"barrier for holes": {"bar": "missed, with an error in a change of 0.63 eV, where 0.5 was allowed and predicting no change gives 1.03", "least_change_taken_as_resolved": "0.65 eV"}}, "failed": {"barrier for electrons": "an error in a change of 1.63 eV, against a bar of 0.50 and 1.60 for predicting no change"}}, "known_limit": "Against 12 measured cases on GaN and SiC, ten of this method's conduction edges were within about 0.8 eV, as often high as low. MgO's was about 3 eV too low, and that of an oxide of Al and Ti 1.5 eV too high. So a change in the barrier for electrons between insulators was no better than predicting none. Where our DFT code holds a lanthanide's 4f shell in the core, it uses pslibrary's PAW files with an added f projector. That projector was set by agreement with VASP, so a repeat in VASP isn't wholly independent.", "caveats": ["The learned potential treated Sm as Y. DFT has Sm with its 4f shell in the core, so the edges leave out any 4f levels.", "By our own rule, a cell is partly crystallised if its cations' strongest Bragg peak is over half a perfect crystal's. Glassy ones have 0.15 to 0.4 of it, and some lie between.", "The hybrid's gaps of these glasses can miss those of real films by about 2 eV either way. Silica's is 9.9 eV against a measured 8.9 (Afanas'ev and Stesmans, 2000), and MgO's barriers on GaN are 2.3 eV for holes and 0.1 for electrons, against a measured 1.2 and 2.8 (Supardan and colleagues, 2019)."], "against_photoemission": "This very pair wasn't compared. In the check's Al₂O₃ on GaN, the insulator's conduction edge over the channel's valence edge is 0.13 eV above the median of 3 series of measurements (whose values span 0.8 eV), and the barrier for holes is within 0.1 eV of the median of 2 series of measurements (whose values span 0.8 eV). This design may miss by another amount.", "quench_ps": 13.8, "partly_crystallised": false, "strongest_bragg_peak_of_the_cations": 0.23, "barriers_ev": {"electrons": 2.06, "holes": 1.369}, "r2scan_gap_at_one_k_point_ev": 2.119, "largest_force_left_ev_angstrom": 0.064, "structure_from_learned_potential": {"lattice_angstrom": [[9.567, 5.524, 0.0], [-9.567, 5.524, 0.0], [0.0, 0.0, 46.04]], "sites_fractional": [["Ga", 0.9955, 0.5014, 0.6097], ["Ga", 0.1643, 0.8324, 0.6087], ["Ga", 0.0029, 0.0052, 0.6117], ["Ga", 0.1629, 0.3368, 0.6103], ["Ga", 0.3268, 0.6614, 0.6105], ["Ga", 0.3377, 0.1767, 0.6093], ["Ga", 0.5074, 0.5064, 0.606], ["Ga", 0.6686, 0.8375, 0.6072], ["Ga", 0.489, 0.9955, 0.6098], ["Ga", 0.6637, 0.3332, 0.608], ["Ga", 0.8377, 0.6697, 0.6078], ["Ga", 0.8267, 0.1669, 0.6107], ["N", 0.1638, 0.6646, 0.5947], ["N", 0.3274, 0.0042, 0.5952], ["N", 0.1679, 0.1722, 0.5969], ["N", 0.3342, 0.5002, 0.5961], ["N", 0.4956, 0.831, 0.5966], ["N", 0.5001, 0.3365, 0.5936], ["N", 0.6732, 0.6739, 0.5935], ["N", 0.8371, 0.0059, 0.596], ["N", 0.6587, 0.1617, 0.5957], ["N", 0.8315, 0.5008, 0.5949], ["N", 0.0012, 0.8395, 0.5956], ["N", 0.995, 0.3339, 0.5964], ["Ga", 0.1662, 0.6661, 0.5529], ["Ga", 0.3325, 0.0007, 0.553], ["Ga", 0.1668, 0.1673, 0.5538], ["Ga", 0.3329, 0.5001, 0.5532], ["Ga", 0.4988, 0.8328, 0.5534], ["Ga", 0.4998, 0.333, 0.552], ["Ga", 0.6681, 0.6678, 0.5519], ["Ga", 0.8349, 0.0015, 0.5534], ["Ga", 0.6657, 0.1654, 0.5533], ["Ga", 0.8335, 0.5001, 0.5527], ["Ga", 0.0005, 0.8349, 0.5531], ["Ga", 0.9991, 0.3333, 0.5536], ["N", 0.0, 0.5, 0.5391], ["N", 0.1667, 0.8333, 0.5391], ["N", 0.0, 0.0, 0.5391], ["N", 0.1667, 0.3333, 0.5391], ["N", 0.3333, 0.6667, 0.5391], ["N", 0.3333, 0.1667, 0.5391], ["N", 0.5, 0.5, 0.5391], ["N", 0.6667, 0.8333, 0.5391], ["N", 0.5, 0.0, 0.5391], ["N", 0.6667, 0.3333, 0.5391], ["N", 0.8333, 0.6667, 0.5391], ["N", 0.8333, 0.1667, 0.5391], ["Ga", 0.0, 0.5, 0.4966], ["Ga", 0.1667, 0.8333, 0.4966], ["Ga", 0.0, 0.0, 0.4966], ["Ga", 0.1667, 0.3333, 0.4966], ["Ga", 0.3333, 0.6667, 0.4966], ["Ga", 0.3333, 0.1667, 0.4966], ["Ga", 0.5, 0.5, 0.4966], ["Ga", 0.6667, 0.8333, 0.4966], ["Ga", 0.5, 0.0, 0.4966], ["Ga", 0.6667, 0.3333, 0.4966], ["Ga", 0.8333, 0.6667, 0.4966], ["Ga", 0.8333, 0.1667, 0.4966], ["N", 0.1667, 0.6667, 0.4827], ["N", 0.3333, 1.0, 0.4827], ["N", 0.1667, 0.1667, 0.4827], ["N", 0.3333, 0.5, 0.4827], ["N", 0.5, 0.8333, 0.4827], ["N", 0.5, 0.3333, 0.4827], ["N", 0.6667, 0.6667, 0.4827], ["N", 0.8333, 1.0, 0.4827], ["N", 0.6667, 0.1667, 0.4827], ["N", 0.8333, 0.5, 0.4827], ["N", 0.0, 0.8333, 0.4827], ["N", 1.0, 0.3333, 0.4827], ["Ga", 0.1667, 0.6667, 0.4402], ["Ga", 0.3333, 1.0, 0.4402], ["Ga", 0.1667, 0.1667, 0.4402], ["Ga", 0.3333, 0.5, 0.4402], ["Ga", 0.5, 0.8333, 0.4402], ["Ga", 0.5, 0.3333, 0.4402], ["Ga", 0.6667, 0.6667, 0.4402], ["Ga", 0.8333, 1.0, 0.4402], ["Ga", 0.6667, 0.1667, 0.4402], ["Ga", 0.8333, 0.5, 0.4402], ["Ga", 0.0, 0.8333, 0.4402], ["Ga", 1.0, 0.3333, 0.4402], ["N", 0.0, 0.5, 0.4263], ["N", 0.1667, 0.8333, 0.4263], ["N", 0.0, 0.0, 0.4263], ["N", 0.1667, 0.3333, 0.4263], ["N", 0.3333, 0.6667, 0.4263], ["N", 0.3333, 0.1667, 0.4263], ["N", 0.5, 0.5, 0.4263], ["N", 0.6667, 0.8333, 0.4263], ["N", 0.5, 0.0, 0.4263], ["N", 0.6667, 0.3333, 0.4263], ["N", 0.8333, 0.6667, 0.4263], ["N", 0.8333, 0.1667, 0.4263], ["Ga", 0.0, 0.5, 0.3838], ["Ga", 0.1667, 0.8333, 0.3838], ["Ga", 0.0, 0.0, 0.3838], ["Ga", 0.1667, 0.3333, 0.3838], ["Ga", 0.3333, 0.6667, 0.3838], ["Ga", 0.3333, 0.1667, 0.3838], ["Ga", 0.5, 0.5, 0.3838], ["Ga", 0.6667, 0.8333, 0.3838], ["Ga", 0.5, 0.0, 0.3838], ["Ga", 0.6667, 0.3333, 0.3838], ["Ga", 0.8333, 0.6667, 0.3838], ["Ga", 0.8333, 0.1667, 0.3838], ["N", 0.1667, 0.6667, 0.3699], ["N", 0.3333, 1.0, 0.3699], ["N", 0.1667, 0.1667, 0.3699], ["N", 0.3333, 0.5, 0.3699], ["N", 0.5, 0.8333, 0.3699], ["N", 0.5, 0.3333, 0.3699], ["N", 0.6667, 0.6667, 0.3699], ["N", 0.8333, 1.0, 0.3699], ["N", 0.6667, 0.1667, 0.3699], ["N", 0.8333, 0.5, 0.3699], ["N", 0.0, 0.8333, 0.3699], ["N", 1.0, 0.3333, 0.3699], ["H", 0.3333, 1.0, 0.3477], ["H", 0.1667, 0.1667, 0.3477], ["H", 0.3333, 0.5, 0.3477], ["H", 0.5, 0.8333, 0.3477], ["H", 0.6667, 0.6667, 0.3477], ["H", 0.6667, 0.1667, 0.3477], ["H", 0.8333, 0.5, 0.3477], ["H", 0.0, 0.8333, 0.3477], ["H", 1.0, 0.3333, 0.3477], ["Ga", 0.0078, 0.4963, 0.9997], ["Ga", 0.167, 0.8239, 0.9996], ["Ga", 0.0028, 0.9975, 0.0031], ["Ga", 0.1711, 0.3272, 0.9974], ["Ga", 0.3414, 0.659, 0.9983], ["Ga", 0.3369, 0.1618, 0.001], ["Ga", 0.5106, 0.4949, 0.9978], ["Ga", 0.6726, 0.8361, 0.0029], ["Ga", 0.5039, 0.9977, 0.0011], ["Ga", 0.6742, 0.3325, 0.0015], ["Ga", 0.8392, 0.6637, 0.9994], ["Ga", 0.8387, 0.1678, 0.0016], ["N", 0.1744, 0.6607, 0.0134], ["N", 0.3325, 0.9924, 0.014], ["N", 0.1716, 0.1647, 0.0144], ["N", 0.341, 0.4931, 0.0121], ["N", 0.5011, 0.8289, 0.0142], ["N", 0.5054, 0.3297, 0.0138], ["N", 0.6726, 0.6655, 0.0133], ["N", 0.8379, 0.0024, 0.0159], ["N", 0.6707, 0.1646, 0.0146], ["N", 0.8413, 0.4989, 0.0143], ["N", 0.0036, 0.8292, 0.0139], ["N", 0.0077, 0.3319, 0.0137], ["Ga", 0.168, 0.6657, 0.056], ["Ga", 0.3326, 0.9987, 0.0563], ["Ga", 0.1678, 0.1676, 0.0565], ["Ga", 0.3343, 0.4989, 0.0552], ["Ga", 0.4991, 0.8322, 0.0565], ["Ga", 0.5006, 0.3334, 0.0563], ["Ga", 0.6672, 0.6657, 0.0561], ["Ga", 0.8338, 0.0007, 0.0576], ["Ga", 0.6671, 0.1664, 0.0569], ["Ga", 0.8348, 0.5002, 0.0565], ["Ga", 0.0005, 0.8322, 0.0565], ["Ga", 0.0018, 0.3337, 0.0562], ["N", 0.0, 0.5, 0.0703], ["N", 0.1667, 0.8333, 0.0703], ["N", 0.0, 0.0, 0.0703], ["N", 0.1667, 0.3333, 0.0703], ["N", 0.3333, 0.6667, 0.0703], ["N", 0.3333, 0.1667, 0.0703], ["N", 0.5, 0.5, 0.0703], ["N", 0.6667, 0.8333, 0.0703], ["N", 0.5, 0.0, 0.0703], ["N", 0.6667, 0.3333, 0.0703], ["N", 0.8333, 0.6667, 0.0703], ["N", 0.8333, 0.1667, 0.0703], ["Ga", 0.0, 0.5, 0.1128], ["Ga", 0.1667, 0.8333, 0.1128], ["Ga", 0.0, 0.0, 0.1128], ["Ga", 0.1667, 0.3333, 0.1128], ["Ga", 0.3333, 0.6667, 0.1128], ["Ga", 0.3333, 0.1667, 0.1128], ["Ga", 0.5, 0.5, 0.1128], ["Ga", 0.6667, 0.8333, 0.1128], ["Ga", 0.5, 0.0, 0.1128], ["Ga", 0.6667, 0.3333, 0.1128], ["Ga", 0.8333, 0.6667, 0.1128], ["Ga", 0.8333, 0.1667, 0.1128], ["N", 0.1667, 0.6667, 0.1267], ["N", 0.3333, 1.0, 0.1267], ["N", 0.1667, 0.1667, 0.1267], ["N", 0.3333, 0.5, 0.1267], ["N", 0.5, 0.8333, 0.1267], ["N", 0.5, 0.3333, 0.1267], ["N", 0.6667, 0.6667, 0.1267], ["N", 0.8333, 1.0, 0.1267], ["N", 0.6667, 0.1667, 0.1267], ["N", 0.8333, 0.5, 0.1267], ["N", 0.0, 0.8333, 0.1267], ["N", 1.0, 0.3333, 0.1267], ["Ga", 0.1667, 0.6667, 0.1692], ["Ga", 0.3333, 1.0, 0.1692], ["Ga", 0.1667, 0.1667, 0.1692], ["Ga", 0.3333, 0.5, 0.1692], ["Ga", 0.5, 0.8333, 0.1692], ["Ga", 0.5, 0.3333, 0.1692], ["Ga", 0.6667, 0.6667, 0.1692], ["Ga", 0.8333, 1.0, 0.1692], ["Ga", 0.6667, 0.1667, 0.1692], ["Ga", 0.8333, 0.5, 0.1692], ["Ga", 0.0, 0.8333, 0.1692], ["Ga", 1.0, 0.3333, 0.1692], ["N", 0.0, 0.5, 0.1831], ["N", 0.1667, 0.8333, 0.1831], ["N", 0.0, 0.0, 0.1831], ["N", 0.1667, 0.3333, 0.1831], ["N", 0.3333, 0.6667, 0.1831], ["N", 0.3333, 0.1667, 0.1831], ["N", 0.5, 0.5, 0.1831], ["N", 0.6667, 0.8333, 0.1831], ["N", 0.5, 0.0, 0.1831], ["N", 0.6667, 0.3333, 0.1831], ["N", 0.8333, 0.6667, 0.1831], ["N", 0.8333, 0.1667, 0.1831], ["Ga", 0.0, 0.5, 0.2256], ["Ga", 0.1667, 0.8333, 0.2256], ["Ga", 0.0, 0.0, 0.2256], ["Ga", 0.1667, 0.3333, 0.2256], ["Ga", 0.3333, 0.6667, 0.2256], ["Ga", 0.3333, 0.1667, 0.2256], ["Ga", 0.5, 0.5, 0.2256], ["Ga", 0.6667, 0.8333, 0.2256], ["Ga", 0.5, 0.0, 0.2256], ["Ga", 0.6667, 0.3333, 0.2256], ["Ga", 0.8333, 0.6667, 0.2256], ["Ga", 0.8333, 0.1667, 0.2256], ["N", 0.1667, 0.6667, 0.2395], ["N", 0.3333, 1.0, 0.2395], ["N", 0.1667, 0.1667, 0.2395], ["N", 0.3333, 0.5, 0.2395], ["N", 0.5, 0.8333, 0.2395], ["N", 0.5, 0.3333, 0.2395], ["N", 0.6667, 0.6667, 0.2395], ["N", 0.8333, 1.0, 0.2395], ["N", 0.6667, 0.1667, 0.2395], ["N", 0.8333, 0.5, 0.2395], ["N", 0.0, 0.8333, 0.2395], ["N", 1.0, 0.3333, 0.2395], ["H", 0.3333, 1.0, 0.2617], ["H", 0.1667, 0.1667, 0.2617], ["H", 0.3333, 0.5, 0.2617], ["H", 0.5, 0.8333, 0.2617], ["H", 0.6667, 0.6667, 0.2617], ["H", 0.6667, 0.1667, 0.2617], ["H", 0.8333, 0.5, 0.2617], ["H", 0.0, 0.8333, 0.2617], ["H", 1.0, 0.3333, 0.2617], ["Al", 0.8544, 0.7751, 0.7157], ["Sm", 0.2959, 0.0323, 0.7666], ["Al", 0.2651, 0.9811, 0.8779], ["O", 0.7085, 0.7117, 0.8034], ["O", 0.183, 0.201, 0.6997], ["O", 0.7016, 0.0488, 0.7132], ["O", 0.9387, 0.181, 0.7449], ["O", 0.5822, 0.3658, 0.8337], ["O", 0.2356, 0.833, 0.8595], ["O", 0.1464, 0.7773, 0.9598], ["O", 0.8453, 0.1743, 0.9599], ["O", 0.8539, 0.6802, 0.6497], ["O", 0.8176, 0.374, 0.8582], ["Al", 0.842, 0.0139, 0.9491], ["Al", 0.6865, 0.6512, 0.7671], ["Al", 0.7616, 0.4393, 0.8282], ["Al", 0.7054, 0.5125, 0.9367], ["O", 0.8595, 0.9847, 0.9125], ["O", 0.311, 0.1947, 0.7979], ["O", 0.132, 0.0769, 0.7513], ["Sm", 0.5524, 0.4932, 0.8715], ["O", 0.4649, 0.982, 0.7467], ["Al", 0.2521, 0.3521, 0.6794], ["Sm", 0.639, 0.8771, 0.8139], ["Al", 0.4246, 0.7194, 0.8833], ["O", 0.7131, 0.6455, 0.9104], ["O", 0.8711, 0.579, 0.8021], ["O", 0.999, 0.4991, 0.7482], ["Al", 0.367, 0.5847, 0.7718], ["O", 0.2181, 0.4659, 0.7012], ["O", 0.1368, 0.6505, 0.6907], ["O", 0.3394, 0.1594, 0.961], ["O", 0.1267, 0.0081, 0.8913], ["O", 0.5715, 0.5274, 0.644], ["Al", 0.6998, 0.6815, 0.6601], ["Al", 0.9935, 0.6633, 0.668], ["Sm", 0.2756, 0.7121, 0.8224], ["O", 0.6932, 0.7174, 0.6971], ["O", 0.8519, 0.6415, 0.9594], ["O", 0.4108, 0.9549, 0.6473], ["O", 0.7256, 0.2117, 0.9116], ["Al", 0.5357, 0.3806, 0.6671], ["O", 0.2616, 0.5132, 0.8025], ["O", 0.6923, 0.8704, 0.9634], ["O", 0.9686, 0.2901, 0.8248], ["O", 0.6488, 0.3295, 0.647], ["Al", 0.4073, 0.2535, 0.8291], ["O", 0.598, 0.3692, 0.9039], ["O", 0.6891, 0.8254, 0.6469], ["O", 0.6476, 0.4083, 0.6976], ["O", 0.0008, 0.4811, 0.9582], ["Al", 0.9589, 0.9914, 0.8316], ["Sm", 0.1628, 0.288, 0.8062], ["O", 0.0127, 0.0239, 0.6519], ["O", 0.542, 0.8548, 0.9062], ["O", 0.7739, 0.6003, 0.8537], ["O", 0.7109, 0.5067, 0.7558], ["O", 0.4337, 0.5752, 0.8968], ["O", 0.2575, 0.6659, 0.9003], ["O", 0.2304, 0.9804, 0.6874], ["O", 0.7249, 0.2875, 0.7419], ["O", 0.5612, 0.5074, 0.9582], ["Al", 0.2911, 0.7858, 0.6675], ["O", 0.943, 0.6841, 0.7061], ["O", 0.2876, 0.6386, 0.65], ["O", 0.3016, 0.8764, 0.7945], ["O", 0.4661, 0.7604, 0.8474], ["O", 0.4271, 0.4355, 0.6875], ["Sm", 0.5086, 0.1736, 0.9346], ["Al", 0.0657, 0.37, 0.7311], ["Al", 0.8353, 0.4518, 0.7694], ["Sm", 0.8134, 0.0001, 0.6767], ["O", 0.9501, 0.9512, 0.7055], ["O", 0.9731, 0.4984, 0.6509], ["Al", 0.9546, 0.0209, 0.7575], ["Sm", 0.4438, 0.633, 0.709], ["Sm", 0.207, 0.4435, 0.9195], ["O", 0.141, 0.7867, 0.6475], ["O", 0.4307, 0.8238, 0.6939], ["O", 0.8285, 0.8155, 0.7516], ["Al", 0.792, 0.1921, 0.8119], ["O", 0.3425, 0.1357, 0.8584], ["O", 0.6912, 0.0754, 0.8394], ["O", 0.5166, 0.5957, 0.7537], ["O", 0.3642, 0.6539, 0.9577], ["O", 0.4987, 0.0057, 0.9615], ["O", 0.212, 0.3642, 0.7527], ["Al", 0.2228, 0.1994, 0.8699], ["O", 0.3641, 0.9998, 0.9088], ["O", 0.0854, 0.1473, 0.8459], ["Al", 0.3857, 0.0757, 0.6689], ["Sm", 0.7286, 0.0317, 0.8837], ["O", 0.9686, 0.3532, 0.6978], ["Al", 0.9885, 0.3853, 0.8571], ["Al", 0.0787, 0.6623, 0.7268], ["O", 0.3761, 0.2145, 0.6508], ["Al", 0.8404, 0.3246, 0.943], ["O", 0.9859, 0.8499, 0.8363], ["Al", 0.3479, 0.8144, 0.7616], ["Al", 0.9933, 0.6364, 0.941], ["Al", 0.1304, 0.6831, 0.8796], ["Al", 0.6007, 0.3518, 0.7333], ["O", 0.0931, 0.5644, 0.8513], ["O", 0.3418, 0.3563, 0.8464], ["O", 0.7976, 0.1518, 0.6503], ["O", 0.1677, 0.3105, 0.9577], ["O", 0.9835, 0.0036, 0.9636], ["Al", 0.254, 0.2424, 0.7363], ["O", 0.1529, 0.3575, 0.6503], ["O", 0.526, 0.1275, 0.6925], ["Sm", 0.1628, 0.1221, 0.9354], ["O", 0.9481, 0.0347, 0.7957], ["Sm", 0.7552, 0.2864, 0.6824], ["Sm", 0.3442, 0.8307, 0.937], ["Sm", 0.9015, 0.8178, 0.8862], ["Al", 0.1056, 0.0297, 0.6845], ["Al", 0.1084, 0.482, 0.6726], ["O", 0.8017, 0.9138, 0.8535], ["O", 0.8499, 0.4786, 0.92], ["O", 0.018, 0.3509, 0.8927], ["Al", 0.7495, 0.3621, 0.8924], ["O", 0.4533, 0.7642, 0.7869], ["O", 0.4186, 0.252, 0.7405], ["Al", 0.7572, 0.1423, 0.7474], ["O", 0.6952, 0.3378, 0.9609], ["O", 0.3095, 0.6531, 0.7434], ["O", 0.7247, 0.07, 0.7824], ["O", 0.1886, 0.8107, 0.7455], ["O", 0.2521, 0.2849, 0.9031], ["Sm", 0.5703, 0.6929, 0.9355], ["Al", 0.5175, 0.9862, 0.7112], ["O", 0.7688, 0.3292, 0.7993], ["O", 0.0364, 0.7197, 0.9051], ["Al", 0.8453, 0.7015, 0.8218]]}, "structure_after_r2scan": {"lattice_angstrom": [[9.567, 5.524, 0.0], [-9.567, 5.524, 0.0], [0.0, 0.0, 46.04]], "sites_fractional": [["Ga", 0.9938, 0.5016, 0.6093], ["Ga", 0.1627, 0.8328, 0.6083], ["Ga", 0.0011, 0.0049, 0.6115], ["Ga", 0.1606, 0.3367, 0.6096], ["Ga", 0.3255, 0.6623, 0.6102], ["Ga", 0.3353, 0.1765, 0.6088], ["Ga", 0.5056, 0.5066, 0.6056], ["Ga", 0.6663, 0.837, 0.6068], ["Ga", 0.4878, 0.997, 0.6096], ["Ga", 0.6611, 0.3335, 0.6074], ["Ga", 0.836, 0.6697, 0.6075], ["Ga", 0.825, 0.1675, 0.61], ["N", 0.1624, 0.6651, 0.5945], ["N", 0.3258, 0.0044, 0.5948], ["N", 0.1655, 0.1719, 0.5966], ["N", 0.3327, 0.5008, 0.5958], ["N", 0.4941, 0.8321, 0.5964], ["N", 0.4975, 0.3368, 0.5932], ["N", 0.6719, 0.6738, 0.5932], ["N", 0.8355, 0.0056, 0.5958], ["N", 0.6569, 0.1625, 0.5952], ["N", 0.8299, 0.5011, 0.5946], ["N", 0.9995, 0.8394, 0.5954], ["N", 0.9933, 0.3346, 0.5958], ["Ga", 0.1661, 0.6661, 0.5528], ["Ga", 0.3324, 0.0008, 0.5529], ["Ga", 0.1664, 0.1671, 0.5537], ["Ga", 0.3327, 0.5002, 0.5531], ["Ga", 0.4986, 0.8331, 0.5534], ["Ga", 0.4995, 0.333, 0.5519], ["Ga", 0.6681, 0.6678, 0.5517], ["Ga", 0.8348, 0.0015, 0.5534], ["Ga", 0.6653, 0.1655, 0.5531], ["Ga", 0.8334, 0.5002, 0.5526], ["Ga", 0.0003, 0.835, 0.5531], ["Ga", 0.9988, 0.3335, 0.5534], ["N", 0.0, 0.5, 0.5391], ["N", 0.1667, 0.8333, 0.5391], ["N", 0.0, 0.0, 0.5391], ["N", 0.1667, 0.3333, 0.5391], ["N", 0.3333, 0.6667, 0.5391], ["N", 0.3333, 0.1667, 0.5391], ["N", 0.5, 0.5, 0.5391], ["N", 0.6667, 0.8333, 0.5391], ["N", 0.5, 0.0, 0.5391], ["N", 0.6667, 0.3333, 0.5391], ["N", 0.8333, 0.6667, 0.5391], ["N", 0.8333, 0.1667, 0.5391], ["Ga", 0.0, 0.5, 0.4966], ["Ga", 0.1667, 0.8333, 0.4966], ["Ga", 0.0, 0.0, 0.4966], ["Ga", 0.1667, 0.3333, 0.4966], ["Ga", 0.3333, 0.6667, 0.4966], ["Ga", 0.3333, 0.1667, 0.4966], ["Ga", 0.5, 0.5, 0.4966], ["Ga", 0.6667, 0.8333, 0.4966], ["Ga", 0.5, 0.0, 0.4966], ["Ga", 0.6667, 0.3333, 0.4966], ["Ga", 0.8333, 0.6667, 0.4966], ["Ga", 0.8333, 0.1667, 0.4966], ["N", 0.1667, 0.6667, 0.4827], ["N", 0.3333, 1.0, 0.4827], ["N", 0.1667, 0.1667, 0.4827], ["N", 0.3333, 0.5, 0.4827], ["N", 0.5, 0.8333, 0.4827], ["N", 0.5, 0.3333, 0.4827], ["N", 0.6667, 0.6667, 0.4827], ["N", 0.8333, 1.0, 0.4827], ["N", 0.6667, 0.1667, 0.4827], ["N", 0.8333, 0.5, 0.4827], ["N", 0.0, 0.8333, 0.4827], ["N", 1.0, 0.3333, 0.4827], ["Ga", 0.1667, 0.6667, 0.4402], ["Ga", 0.3333, 1.0, 0.4402], ["Ga", 0.1667, 0.1667, 0.4402], ["Ga", 0.3333, 0.5, 0.4402], ["Ga", 0.5, 0.8333, 0.4402], ["Ga", 0.5, 0.3333, 0.4402], ["Ga", 0.6667, 0.6667, 0.4402], ["Ga", 0.8333, 1.0, 0.4402], ["Ga", 0.6667, 0.1667, 0.4402], ["Ga", 0.8333, 0.5, 0.4402], ["Ga", 0.0, 0.8333, 0.4402], ["Ga", 1.0, 0.3333, 0.4402], ["N", 0.0, 0.5, 0.4263], ["N", 0.1667, 0.8333, 0.4263], ["N", 0.0, 0.0, 0.4263], ["N", 0.1667, 0.3333, 0.4263], ["N", 0.3333, 0.6667, 0.4263], ["N", 0.3333, 0.1667, 0.4263], ["N", 0.5, 0.5, 0.4263], ["N", 0.6667, 0.8333, 0.4263], ["N", 0.5, 0.0, 0.4263], ["N", 0.6667, 0.3333, 0.4263], ["N", 0.8333, 0.6667, 0.4263], ["N", 0.8333, 0.1667, 0.4263], ["Ga", 0.0, 0.5, 0.3838], ["Ga", 0.1667, 0.8333, 0.3838], ["Ga", 0.0, 0.0, 0.3838], ["Ga", 0.1667, 0.3333, 0.3838], ["Ga", 0.3333, 0.6667, 0.3838], ["Ga", 0.3333, 0.1667, 0.3838], ["Ga", 0.5, 0.5, 0.3838], ["Ga", 0.6667, 0.8333, 0.3838], ["Ga", 0.5, 0.0, 0.3838], ["Ga", 0.6667, 0.3333, 0.3838], ["Ga", 0.8333, 0.6667, 0.3838], ["Ga", 0.8333, 0.1667, 0.3838], ["N", 0.1667, 0.6667, 0.3699], ["N", 0.3333, 1.0, 0.3699], ["N", 0.1667, 0.1667, 0.3699], ["N", 0.3333, 0.5, 0.3699], ["N", 0.5, 0.8333, 0.3699], ["N", 0.5, 0.3333, 0.3699], ["N", 0.6667, 0.6667, 0.3699], ["N", 0.8333, 1.0, 0.3699], ["N", 0.6667, 0.1667, 0.3699], ["N", 0.8333, 0.5, 0.3699], ["N", 0.0, 0.8333, 0.3699], ["N", 1.0, 0.3333, 0.3699], ["H", 0.3333, 1.0, 0.3477], ["H", 0.1667, 0.1667, 0.3477], ["H", 0.3333, 0.5, 0.3477], ["H", 0.5, 0.8333, 0.3477], ["H", 0.6667, 0.6667, 0.3477], ["H", 0.6667, 0.1667, 0.3477], ["H", 0.8333, 0.5, 0.3477], ["H", 0.0, 0.8333, 0.3477], ["H", 1.0, 0.3333, 0.3477], ["Ga", 0.0063, 0.4976, 0.9999], ["Ga", 0.1635, 0.825, 0.0009], ["Ga", 0.0004, 0.9986, 0.0033], ["Ga", 0.1692, 0.3263, 0.9974], ["Ga", 0.3387, 0.6592, 0.9987], ["Ga", 0.335, 0.1629, 0.0024], ["Ga", 0.5073, 0.4947, 0.9979], ["Ga", 0.6708, 0.8382, 0.0037], ["Ga", 0.5013, 0.9968, 0.0008], ["Ga", 0.6727, 0.3342, 0.0019], ["Ga", 0.8362, 0.6647, 0.9997], ["Ga", 0.8371, 0.1689, 0.0016], ["N", 0.1725, 0.6614, 0.0138], ["N", 0.3311, 0.9927, 0.0145], ["N", 0.169, 0.1646, 0.015], ["N", 0.3386, 0.4929, 0.0123], ["N", 0.4985, 0.829, 0.0147], ["N", 0.5049, 0.3316, 0.0144], ["N", 0.67, 0.6664, 0.0134], ["N", 0.8367, 0.0045, 0.0164], ["N", 0.6686, 0.1649, 0.0145], ["N", 0.8405, 0.5006, 0.0145], ["N", 1.0, 0.83, 0.0145], ["N", 0.0063, 0.3329, 0.0137], ["Ga", 0.1678, 0.6656, 0.0561], ["Ga", 0.3327, 0.9987, 0.0565], ["Ga", 0.1671, 0.1676, 0.0567], ["Ga", 0.334, 0.4987, 0.0552], ["Ga", 0.4985, 0.8324, 0.0566], ["Ga", 0.5007, 0.3339, 0.0565], ["Ga", 0.6669, 0.6657, 0.0561], ["Ga", 0.8338, 0.0012, 0.0578], ["Ga", 0.6668, 0.1663, 0.0567], ["Ga", 0.8349, 0.5005, 0.0565], ["Ga", 0.9998, 0.8325, 0.0567], ["Ga", 0.0017, 0.3338, 0.0561], ["N", 0.0, 0.5, 0.0703], ["N", 0.1667, 0.8333, 0.0703], ["N", 0.0, 0.0, 0.0703], ["N", 0.1667, 0.3333, 0.0703], ["N", 0.3333, 0.6667, 0.0703], ["N", 0.3333, 0.1667, 0.0703], ["N", 0.5, 0.5, 0.0703], ["N", 0.6667, 0.8333, 0.0703], ["N", 0.5, 0.0, 0.0703], ["N", 0.6667, 0.3333, 0.0703], ["N", 0.8333, 0.6667, 0.0703], ["N", 0.8333, 0.1667, 0.0703], ["Ga", 0.0, 0.5, 0.1128], ["Ga", 0.1667, 0.8333, 0.1128], ["Ga", 0.0, 0.0, 0.1128], ["Ga", 0.1667, 0.3333, 0.1128], ["Ga", 0.3333, 0.6667, 0.1128], ["Ga", 0.3333, 0.1667, 0.1128], ["Ga", 0.5, 0.5, 0.1128], ["Ga", 0.6667, 0.8333, 0.1128], ["Ga", 0.5, 0.0, 0.1128], ["Ga", 0.6667, 0.3333, 0.1128], ["Ga", 0.8333, 0.6667, 0.1128], ["Ga", 0.8333, 0.1667, 0.1128], ["N", 0.1667, 0.6667, 0.1267], ["N", 0.3333, 1.0, 0.1267], ["N", 0.1667, 0.1667, 0.1267], ["N", 0.3333, 0.5, 0.1267], ["N", 0.5, 0.8333, 0.1267], ["N", 0.5, 0.3333, 0.1267], ["N", 0.6667, 0.6667, 0.1267], ["N", 0.8333, 1.0, 0.1267], ["N", 0.6667, 0.1667, 0.1267], ["N", 0.8333, 0.5, 0.1267], ["N", 0.0, 0.8333, 0.1267], ["N", 1.0, 0.3333, 0.1267], ["Ga", 0.1667, 0.6667, 0.1692], ["Ga", 0.3333, 1.0, 0.1692], ["Ga", 0.1667, 0.1667, 0.1692], ["Ga", 0.3333, 0.5, 0.1692], ["Ga", 0.5, 0.8333, 0.1692], ["Ga", 0.5, 0.3333, 0.1692], ["Ga", 0.6667, 0.6667, 0.1692], ["Ga", 0.8333, 1.0, 0.1692], ["Ga", 0.6667, 0.1667, 0.1692], ["Ga", 0.8333, 0.5, 0.1692], ["Ga", 0.0, 0.8333, 0.1692], ["Ga", 1.0, 0.3333, 0.1692], ["N", 0.0, 0.5, 0.1831], ["N", 0.1667, 0.8333, 0.1831], ["N", 0.0, 0.0, 0.1831], ["N", 0.1667, 0.3333, 0.1831], ["N", 0.3333, 0.6667, 0.1831], ["N", 0.3333, 0.1667, 0.1831], ["N", 0.5, 0.5, 0.1831], ["N", 0.6667, 0.8333, 0.1831], ["N", 0.5, 0.0, 0.1831], ["N", 0.6667, 0.3333, 0.1831], ["N", 0.8333, 0.6667, 0.1831], ["N", 0.8333, 0.1667, 0.1831], ["Ga", 0.0, 0.5, 0.2256], ["Ga", 0.1667, 0.8333, 0.2256], ["Ga", 0.0, 0.0, 0.2256], ["Ga", 0.1667, 0.3333, 0.2256], ["Ga", 0.3333, 0.6667, 0.2256], ["Ga", 0.3333, 0.1667, 0.2256], ["Ga", 0.5, 0.5, 0.2256], ["Ga", 0.6667, 0.8333, 0.2256], ["Ga", 0.5, 0.0, 0.2256], ["Ga", 0.6667, 0.3333, 0.2256], ["Ga", 0.8333, 0.6667, 0.2256], ["Ga", 0.8333, 0.1667, 0.2256], ["N", 0.1667, 0.6667, 0.2395], ["N", 0.3333, 1.0, 0.2395], ["N", 0.1667, 0.1667, 0.2395], ["N", 0.3333, 0.5, 0.2395], ["N", 0.5, 0.8333, 0.2395], ["N", 0.5, 0.3333, 0.2395], ["N", 0.6667, 0.6667, 0.2395], ["N", 0.8333, 1.0, 0.2395], ["N", 0.6667, 0.1667, 0.2395], ["N", 0.8333, 0.5, 0.2395], ["N", 0.0, 0.8333, 0.2395], ["N", 1.0, 0.3333, 0.2395], ["H", 0.3333, 1.0, 0.2617], ["H", 0.1667, 0.1667, 0.2617], ["H", 0.3333, 0.5, 0.2617], ["H", 0.5, 0.8333, 0.2617], ["H", 0.6667, 0.6667, 0.2617], ["H", 0.6667, 0.1667, 0.2617], ["H", 0.8333, 0.5, 0.2617], ["H", 0.0, 0.8333, 0.2617], ["H", 1.0, 0.3333, 0.2617], ["Al", 0.852, 0.7729, 0.7158], ["Sm", 0.2907, 0.0356, 0.7658], ["Al", 0.2527, 0.9817, 0.8765], ["O", 0.6981, 0.7013, 0.8025], ["O", 0.1739, 0.2005, 0.6993], ["O", 0.6949, 0.055, 0.713], ["O", 0.9326, 0.1865, 0.745], ["O", 0.5727, 0.3688, 0.8317], ["O", 0.2261, 0.8309, 0.8602], ["O", 0.1308, 0.7789, 0.9617], ["O", 0.844, 0.1788, 0.9599], ["O", 0.8518, 0.6799, 0.6491], ["O", 0.7992, 0.364, 0.8577], ["Al", 0.8384, 0.017, 0.9494], ["Al", 0.6731, 0.6483, 0.7661], ["Al", 0.7522, 0.4386, 0.8276], ["Al", 0.6974, 0.5118, 0.9368], ["O", 0.8434, 0.9718, 0.9134], ["O", 0.3054, 0.199, 0.7969], ["O", 0.1227, 0.0914, 0.7526], ["Sm", 0.541, 0.4937, 0.8704], ["O", 0.4561, 0.9779, 0.7459], ["Al", 0.2441, 0.3494, 0.6782], ["Sm", 0.628, 0.8726, 0.8117], ["Al", 0.4153, 0.7194, 0.8824], ["O", 0.7055, 0.6409, 0.9102], ["O", 0.8683, 0.5764, 0.8008], ["O", 0.9901, 0.4961, 0.7476], ["Al", 0.3453, 0.574, 0.7691], ["O", 0.2142, 0.4661, 0.6994], ["O", 0.1339, 0.6519, 0.69], ["O", 0.3376, 0.1619, 0.9632], ["O", 0.1124, 0.0079, 0.8875], ["O", 0.5674, 0.5278, 0.6436], ["Al", 0.6978, 0.6795, 0.6597], ["Al", 0.9917, 0.6653, 0.6678], ["Sm", 0.257, 0.7026, 0.8215], ["O", 0.6949, 0.7207, 0.6963], ["O", 0.8422, 0.6417, 0.9597], ["O", 0.4069, 0.9574, 0.6467], ["O", 0.722, 0.2173, 0.9125], ["Al", 0.5276, 0.3793, 0.6663], ["O", 0.2433, 0.5062, 0.8004], ["O", 0.6878, 0.8817, 0.965], ["O", 0.9491, 0.2848, 0.8239], ["O", 0.6381, 0.3271, 0.646], ["Al", 0.3983, 0.2559, 0.828], ["O", 0.5941, 0.3721, 0.9038], ["O", 0.682, 0.8203, 0.6462], ["O", 0.6418, 0.4156, 0.6966], ["O", 0.9964, 0.484, 0.9584], ["Al", 0.945, 0.9864, 0.8302], ["Sm", 0.1439, 0.2775, 0.8028], ["O", 0.0098, 0.0208, 0.6518], ["O", 0.5285, 0.8606, 0.9045], ["O", 0.7729, 0.5981, 0.852], ["O", 0.7038, 0.5097, 0.7547], ["O", 0.4259, 0.5783, 0.8969], ["O", 0.2469, 0.6598, 0.8988], ["O", 0.225, 0.9798, 0.6875], ["O", 0.7167, 0.2918, 0.7406], ["O", 0.5535, 0.505, 0.9584], ["Al", 0.2872, 0.7877, 0.6668], ["O", 0.9393, 0.682, 0.7057], ["O", 0.2856, 0.6408, 0.6496], ["O", 0.297, 0.8781, 0.7942], ["O", 0.4537, 0.7488, 0.8463], ["O", 0.4182, 0.4307, 0.6861], ["Sm", 0.5039, 0.1764, 0.9347], ["Al", 0.0597, 0.3734, 0.7305], ["Al", 0.8261, 0.4526, 0.7687], ["Sm", 0.8067, 0.9984, 0.6769], ["O", 0.9502, 0.9512, 0.7068], ["O", 0.9709, 0.5004, 0.6502], ["Al", 0.9413, 0.0188, 0.7563], ["Sm", 0.44, 0.6365, 0.707], ["Sm", 0.1965, 0.4361, 0.9191], ["O", 0.1381, 0.7887, 0.6471], ["O", 0.4271, 0.8311, 0.6927], ["O", 0.8164, 0.8135, 0.751], ["Al", 0.7737, 0.1893, 0.8109], ["O", 0.3345, 0.1351, 0.8568], ["O", 0.6724, 0.0705, 0.8378], ["O", 0.504, 0.5936, 0.7526], ["O", 0.3552, 0.6528, 0.9584], ["O", 0.4918, 0.0003, 0.9614], ["O", 0.2112, 0.3757, 0.7506], ["Al", 0.2095, 0.1958, 0.868], ["O", 0.3317, 0.006, 0.9105], ["O", 0.07, 0.1428, 0.8444], ["Al", 0.3783, 0.0756, 0.6684], ["Sm", 0.7274, 0.0418, 0.8828], ["O", 0.9684, 0.355, 0.697], ["Al", 0.9711, 0.3779, 0.8562], ["Al", 0.0777, 0.6596, 0.7265], ["O", 0.367, 0.2124, 0.6499], ["Al", 0.8363, 0.3278, 0.9433], ["O", 0.9791, 0.8495, 0.8334], ["Al", 0.3364, 0.8119, 0.7609], ["Al", 0.9839, 0.637, 0.9419], ["Al", 0.1194, 0.6802, 0.8799], ["Al", 0.5938, 0.3577, 0.7321], ["O", 0.0684, 0.5582, 0.8522], ["O", 0.3266, 0.3527, 0.8452], ["O", 0.7932, 0.1524, 0.6491], ["O", 0.1629, 0.3035, 0.9581], ["O", 0.9767, 0.0022, 0.9641], ["Al", 0.2485, 0.249, 0.7354], ["O", 0.1462, 0.3567, 0.6491], ["O", 0.5154, 0.1308, 0.6926], ["Sm", 0.1604, 0.1064, 0.9344], ["O", 0.9221, 0.023, 0.7945], ["Sm", 0.7519, 0.2906, 0.6823], ["Sm", 0.3243, 0.8263, 0.9362], ["Sm", 0.8909, 0.8128, 0.8847], ["Al", 0.1012, 0.0295, 0.6847], ["Al", 0.1056, 0.4838, 0.6718], ["O", 0.7912, 0.9096, 0.8525], ["O", 0.8459, 0.482, 0.92], ["O", 0.9989, 0.3321, 0.8909], ["Al", 0.7445, 0.3654, 0.8927], ["O", 0.4355, 0.7539, 0.7845], ["O", 0.4129, 0.2602, 0.739], ["Al", 0.7512, 0.1491, 0.7467], ["O", 0.6954, 0.3438, 0.9616], ["O", 0.2889, 0.6502, 0.7414], ["O", 0.7112, 0.0724, 0.7808], ["O", 0.1755, 0.8092, 0.7456], ["O", 0.2491, 0.2798, 0.9018], ["Sm", 0.5689, 0.702, 0.9355], ["Al", 0.5109, 0.9906, 0.7108], ["O", 0.7531, 0.3272, 0.7981], ["O", 0.0385, 0.7242, 0.907], ["Al", 0.8409, 0.6988, 0.8196]]}, "definitions": "The barrier for holes is the channel's valence edge less the insulator's, and that for electrons is the insulator's conduction edge less the channel's. By our own rule, the glass's valence edge passes over one filled level for every 20 anions, which in oxides usually puts it 0.2 to 0.7 eV under the highest, and with nitrogen can put it further. Its conduction edge passes over up to as many empty levels that are spread over fewer than ten atoms.", "run_times": ["r²SCAN and HSE06 on the channel's crystal in our DFT code (4 atoms): 11 s on 16 vCPUs (Intel Xeon).", "melt, quench and vibrations of the glass with PET-MAD, 6 runs (115 atoms): 1,391 to 3,081 s each on 4 vCPUs (AMD EPYC, Intel Xeon).", "r²SCAN relaxation of the glass in our DFT code, 6 runs (115 atoms): 122 to 533 s each on 16 vCPUs (AMD EPYC, Intel Xeon).", "levels of the glass in our DFT code, once with HSE06 and twice with dielectric-dependent PBE0, 6 runs (115 atoms): 347 to 653 s each on 16 vCPUs (Intel Xeon).", "melt and quench of the insulator on the channel with PET-MAD, 10 runs (302 atoms): 640 to 1,738 s each on 16 vCPUs (AMD EPYC, Intel Xeon).", "r²SCAN relaxation of the stack in our DFT code, 10 runs (392 atoms): 414 to 1,351 s each on 16 vCPUs (Intel Xeon)."]}